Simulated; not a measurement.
{"formula": "MnF4", "space_group": "Cmce", "property": "band gap", "method": {"name": "HSE06, without phonons or spin–orbit coupling", "program": "dft", "known_error": "In our tests on 44 magnetic insulators of 3d metals, HSE06 missed the measured gap, mostly an edge of absorption, by 0.7 eV on average, and was usually too wide."}, "notes": ["HSE06's band edges were sought on its k-mesh, at points where the ground state's bands lie at or near their edges, and where its own levels pointed to a narrower gap. So a place that symmetry doesn't fix is usually taken from those bands, and is only rough.", "Excitations within a partly filled d shell can absorb light far below this gap.", "Coordinates of k are in the reciprocal axes of the conventional cell.", "The remaining notes are on the crystal's structure and ground state.", "r²SCAN+U+rVV10 can choose the wrong magnetic order, or give one to a crystal that really has none."], "values": {"band_gap_eV": 2.96, "gap_type": "indirect", "valence_top_at": "zone-boundary point k = (0, 1, 0.5)", "conduction_bottom_at": "zone-boundary point k = (0, 1, 0)", "least_direct_gap_eV": 3.16, "least_direct_gap_at": "near k = (0.01, 0.78, 0.07)", "sizes_of_the_largest_moments_within_atomic_spheres_μB": {"Mn": 2.38, "F": 0.1}}, "structure": {"cell": {"a": 5.269, "b": 9.44, "c": 4.481}, "sites": [["Mn", "4a", 0, 0, 0], ["F", "8e", 0.25, 0.0749, 0.25], ["F", "8f", 0, 0.1564, 0.7977]], "relaxed_in": "r²SCAN+U+rVV10 (U = 1.7 eV on Mn)", "starting_structure": "a calculated one from the Materials Project"}, "ground_state": {"method": "r²SCAN+U+rVV10", "program": "dft", "energy_above_hull_meV_per_atom": 55, "band_gap_eV": 1.48, "magnetic_order": "antiferromagnetic"}, "notes_on_the_results": {"notes": ["The remaining notes are on the crystal's structure and ground state.", "The crystal's relaxation began in space group P2_1/c with 10 atoms in the primitive cell, and ended within 0.03 Å of the higher symmetry of space group Cmce.", "The crystal lies 55 meV per atom above another structure of this formula, one from the Materials Project in space group I4_1/a."]}, "run_times": {"this_property": ["HSE06 single point with band energies (10 atoms, 64 k-points, bands at 2 k-points, spin-polarised): 51 s on 16 vCPUs (Intel Xeon)."]}}